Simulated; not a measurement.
{"formula": "V3Si2", "space_group": "P4/mbm", "property": "magnetic ordering temperature, exchange couplings and magnons", "method": {"name": "r²SCAN linear response, with a classical Monte Carlo", "program": "The DFT code and UppASD 6.0.2"}, "notes": ["The spins are turned slightly, with all the electrons free to relax, and the energy is mapped on E = −Σ J e·e over pairs of unit vectors, so a positive J favours parallel spins.", "The Curie–Weiss temperature is much rougher than an ordering temperature, and can have the wrong sign where couplings compete.", "A coupling's neighbours are the number of such pairs that an atom of its first site has, on average.", "An element's sites are numbered as they come in the structure.", "The remaining notes are on the crystal's structure and ground state.", "r²SCAN can give a metal moments that are too large, or that the real one lacks, and can choose the wrong order."], "caution": "Some of these results are doubtful; see the notes after them.", "values": {"curie_temperature_K": 299, "mean_field_temperature_K": 376, "curie_weiss_temperature_K": 376, "model_keeps_the_order": true, "magnon_bandwidth_meV": 481, "mean_spins_with_what_they_induce_μB": {"V1": 0.8}, "chief_couplings": [{"pair": "V1–V1", "distance_Å": 3.24, "neighbours": 2, "J_meV": 16.0}, {"pair": "V1–V1", "distance_Å": 5.53, "neighbours": 8, "J_meV": 8.3}, {"pair": "V1–V1", "distance_Å": 6.35, "neighbours": 4, "J_meV": -3.0}, {"pair": "V1–V1", "distance_Å": 7.88, "neighbours": 8, "J_meV": 0.7}, {"pair": "V1–V1", "distance_Å": 8.97, "neighbours": 4, "J_meV": 1.2}, {"pair": "V1–V1", "distance_Å": 9.72, "neighbours": 2, "J_meV": -1.5}, {"pair": "V1–V1", "distance_Å": 10.03, "neighbours": 8, "J_meV": 0.6}]}, "structure": {"cell": {"a": 6.346, "c": 3.239}, "sites": [["V", "2a", 0, 0, 0], ["V", "4h", 0.17, 0.67, 0.5], ["Si", "4g", 0.3695, 0.8695, 0]], "relaxed_in": "r²SCAN", "starting_structure": "a calculated one from the Open Quantum Materials Database"}, "ground_state": {"method": "r²SCAN", "program": "dft", "energy_above_hull_meV_per_atom": 66, "magnetic_order": "ferromagnetic"}, "notes_on_the_results": {"notes": ["In this calculation it is a metal. The moment on V2 (0.15 μB) counts as induced, and not as a spin. Induced moments are by Hirshfeld's partitioning.", "All of one atom's couplings add up to: V1 +97.1 meV. The model fades them out between 12 and 24 Å, and each sum is of the faded ones, though the chief couplings are given whole.", "In the model this order is stable against every small turn, so no spiral, canting or other order lies lower.", "Moments this small change their size as they turn, which the model leaves out, so the temperatures may be wrong by a factor of two or more.", "The magnons are from linear spin-wave theory without anisotropy, and the stiffness D of ħω = Dq² is 879 meV Å², the geometric mean of three principal values that run from 690 to 1400. That is an exchange stiffness A of 4.3 pJ/m. But the long waves depend too much on distant couplings for that to be given as a value. The higher magnons would be broadened by the electrons' spin flips. The model holds these small moments at a fixed size, so its magnons may be far off.", "The response is on a k-mesh of 768 points, with a smearing of 0.1 eV.", "A metal's distant couplings converge slowly. In our test on 142 metals of up to 16 atoms, by the force theorem, a k-mesh 1.5 times as fine, with the couplings faded out by 36 Å, changed the mean-field temperature by a median 1%. It changed those stiffnesses and magnon speeds that we would give as values by a median 3%, and one in ten by over 14%, and it reversed the order's stability against small turns in 9 of the metals."]}, "run_times": {"this_property": ["r²SCAN single point (10 atoms, 108 k-points, spin-polarised, light settings): 12 s on 4 vCPUs (AMD EPYC).", "r²SCAN single point with exchange couplings (10 atoms, 768 k-points, spin-polarised): 4.2 min on 8 vCPUs (Intel Xeon).", "UppASD, classical Heisenberg Monte Carlo temperature scan with the model's ground state and spin waves (2 spins and 886 couplings per cell, supercells of some thousands of spins): 6.4 min on 2 vCPUs (AMD EPYC).", "Together these used 47 vCPU-minutes."]}}